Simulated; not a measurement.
{"formula": "ZnVF6", "space_group": "P-1", "property": "effective masses", "method": {"name": "r²SCAN+U without spin–orbit coupling or phonons, as the bare bands' conductivity masses, averaged over each edge's carriers at 300 K", "program": "The DFT code and BoltzTraP2 26.3.1"}, "notes": ["A carrier's mass is the harmonic mean over directions.", "The distance to the next band is the least at one k-point, among the states within 0.1 eV of the edge.", "A density-of-states mass is that of one band with both spins which would hold as many carriers.", "The moments are held in their order, which a real crystal may have lost at 300 K. Another order, even of nearly the same energy, can halve or double a heavy mass.", "Values are capped at 50 mₑ. A heavier mass is only rough, and the interpolation's noise can make it far too light.", "These masses can depend strongly on the U, and with the same U two codes differed by a quarter in one of our tests. Real carriers in such a crystal may hop as small polarons, which are left out.", "Coordinates of k are in the reciprocal axes of the conventional cell.", "The remaining notes are on the crystal's structure and ground state.", "In our tests on five chlorides and bromides, the gap in r²SCAN with a U was up to 1.5 eV too narrow. We have tested no fluoride, whose gap may be several eV too narrow.", "r²SCAN+U can choose the wrong magnetic order, or give one to a crystal that really has none.", "A U can give moments to a compound with one d electron that really has none, as it does the metal SrVO₃, and VO₂, whose ions really pair.", "With a U, an order of the d orbitals can distort a crystal far more than it really does."], "caution": "Some of these results are doubtful; see the notes after them.", "structure": {"cell": {"a": 5.01, "b": 5.016, "c": 5.332, "alpha": 62.79, "beta": 62.13, "gamma": 60.52}, "sites": [["Zn", "1a", 0, 0, 0], ["V", "1h", 0.5, 0.5, 0.5], ["F", "2i", 0.1365, 0.7385, 0.7426], ["F", "2i", 0.268, 0.6219, 0.2577], ["F", "2i", 0.3834, 0.1448, 0.7347]], "relaxed_in": "r²SCAN+U (U = 1 eV on V)", "starting_structure": "a calculated one from the Materials Project"}, "values": {"electron_mass_mₑ": 14, "electron_masses_by_direction_mₑ": {"at 6° from a": 9.5, "at 17° from the normal to the ac plane": 11, "at 2° from the normal to the ab plane": "over 50"}, "electron_density_of_states_mass_mₑ": 11, "effective_density_of_conduction_states_at_300_K_per_cm3": 8.7e+20, "conduction_bottom_at": "zone-boundary point k = (0.5, 0.5, 0)", "distance_to_the_next_conduction_band_of_its_spin_eV": 0.01, "distance_to_the_conduction_bottom_of_the_other_spin_eV": 0.74, "hole_mass_mₑ": 17, "hole_masses_by_direction_mₑ": {"at 10° from [1−10]": 7.9, "at 25° from [11−1]": 38, "at 10° from [101]": 49}, "hole_density_of_states_mass_mₑ": 15, "effective_density_of_valence_states_at_300_K_per_cm3": 1.5e+21, "valence_top_at": "Γ", "distance_to_the_next_valence_band_of_its_spin_eV": 1.87, "distance_to_the_valence_top_of_the_other_spin_eV": 1.9}, "ground_state": {"method": "r²SCAN+U", "program": "dft", "energy_above_hull_meV_per_atom": 0, "magnetic_order": "ferromagnetic", "kind_of_order_is_decided_in_this_method": false}, "notes_on_the_results": {"notes": ["Electrons, whose edge lies at the zone-boundary point k = (0.5, 0.5, 0): 9.54 mₑ at 6° from a, 11.0 at 17° from the normal to the ac plane and 78 at 2° from the normal to the ab plane, with a harmonic mean of 14.4. Their density-of-states mass, that of one band with both spins which would hold as many carriers as all their valleys do, is 10.6 mₑ. At the edge's own wavevector, the next band of its spin lies 0.18 eV higher. Among the states within 0.1 eV of the edge, that vertical distance falls to about 0.01 eV. The other spin's edge lies about 0.74 eV higher.", "HSE06 puts the valence top at zone-boundary point k = (0.5, 0.5, 0), so the holes' masses may differ from these.", "The gap of these bands, 1.36 eV, is well under HSE06's, 3.27, but HSE06 can overstate the gaps of such compounds, so either may be the nearer.", "The remaining notes are on the crystal's structure and ground state.", "The crystal's relaxation began in space group R-3 with 8 atoms in the primitive cell, and didn't keep that symmetry.", "The magnetic order is undecided, since the lowest states are too close to rank with confidence.", "The gap depends on the order: in r²SCAN+U and on the same k-points, another state, with opposed spins and no net moment, has a gap that is 0.06 eV wider."], "on_the_method": {"known_error": "We have no test on magnets or on bands as narrow as its electrons' and holes', whose masses depend strongly on the functional and the U, and whose real carriers often hop as small polarons."}}, "run_times": {"this_property": ["r²SCAN+U single point with band energies, 4 runs (8 atoms, 448 k-points, spin-polarised): from 18 s (bands at 260 k-points) to 28 s (bands at 305 k-points) on 16 vCPUs (AMD EPYC), summing to 86 s.", "BoltzTraP2, band interpolation and Boltzmann transport (8 atoms, 3 bands, 525 irreducible k-points): 6 s on 4 vCPUs (AMD EPYC).", "Together these used 23 vCPU-minutes."]}}